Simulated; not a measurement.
{"formula": "WSiO5", "space_group": "C2/c", "property": "orbital make-up of the electronic states", "method": {"name": "r²SCAN, with Löwdin's projections of the states", "program": "our DFT code", "known_error": "In our tests on 61 crystals, our DFT code and VASP agreed within 0.05 eV on a centre and 1 point on a share nine times in ten, but another choice of orbitals often changes a share by 10 to 60% of itself, and typically moves a centre by 0.1 eV, or by 0.3 for an early metal's d and 0.7 for a metal's p."}, "notes": ["Our DFT code projects the states on free atoms' orbitals, made orthogonal by Löwdin's method, and our own script averages over energy, so counts and shares are approximate.", "A shell's centre is the mean energy of the middle 80% of its filled states, over all its element's atoms, and its marks are the means around their 10% and 90% points. Its count includes its share of the bonds, so a formally empty shell has one too.", "What a shell has below the lowest energy that is counted, as in the 2s bands of N, O and F, is left out, so its count can be short.", "Energies are from the valence-band top, and states are counted down to −12 eV. A shell may have gaps between its marks, so its centre is a mean and needn't be a level. Weight in a distant band can pull a mark far out, and the centre too.", "The shares of the highest filled and the lowest empty state are means over any states that are degenerate with them. Those within 0.3 eV can differ, since a flatter band nearby can outweigh that state.", "The rest of the states lies in shells that aren't named, such as most elements' outer s, or in no orbital, as between the atoms. Most metals' empty p shells aren't projected on, so their neighbours' counts and shares take in part of that weight.", "These states are calculated without spin–orbit coupling, which would split W 5d.", "The remaining notes are on the crystal's structure and ground state.", "The gap in r²SCAN is typically 20 to 30% too narrow, by our tests."], "values": {"filled_shells": {"W 5d": {"electrons_per_atom": 3.0, "centre_eV": -4.5, "lower_mark_eV": -6.9, "upper_mark_eV": -2.3}, "Si 3p": {"electrons_per_atom": 0.8, "centre_eV": -4.3, "lower_mark_eV": -6.4, "upper_mark_eV": -1.6}, "O 2p": {"electrons_per_atom": 5.0, "centre_eV": -2.67, "lower_mark_eV": -6.0, "upper_mark_eV": -0.6}}, "shares_within_0.3_eV_of_the_valence_band_top_percent": {"O 2p": 98, "W 5d": 1, "the rest": 1}, "shares_within_0.3_eV_of_the_conduction_band_bottom_percent": {"W 5d": 69, "O 2p": 26, "Si 3p": 2, "the rest": 3}, "shares_of_the_highest_filled_state_percent": {"O 2p": 98, "W 5d": 1, "the rest": 1}, "shares_of_the_lowest_empty_state_percent": {"W 5d": 71, "O 2p": 23, "Si 3p": 4, "the rest": 3}}, "structure": {"cell": {"a": 7.431, "b": 7.416, "c": 7.341, "beta": 119.51}, "sites": [["W", "4a", 0, 0, 0], ["Si", "4e", 0, 0.3775, 0.25], ["O", "4e", 0, 0.9345, 0.25], ["O", "8f", -0.001, 0.2457, 0.072], ["O", "8f", 0.2054, 0.5005, 0.3517]], "relaxed_in": "r²SCAN", "starting_structure": "a calculated one from the Alexandria database"}, "ground_state": {"method": "r²SCAN", "program": "our DFT code", "energy_above_hull_meV_per_atom": 62, "magnetic_order": "none"}, "run_times": {"this_property": ["Our DFT code, r²SCAN single point with density of states (14 atoms, 100 k-points, 1,296-point k-mesh for the density of states): 31 s on 16 vCPUs (Intel Xeon)."]}}